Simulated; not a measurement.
{"film": "fluorosilicate glass (SiOF) with 7% F", "guest": "Cu", "charge": "0", "method": "Plane-wave PAW DFT in our DFT code, at Γ, in fixed periodic cells with one added atom of the guest. Many starts were proposed by a learned potential, and r²SCAN found every structure here, with a cutoff of 330 eV, coarse grids and a held total spin. Energies are single points at those structures, with a free spin and the program's search for lower electronic states, in r²SCAN, r²SCAN+rVV10 and PBEsol at 570 eV, and in HSE06 and DD-PBE0 at 510 eV. (The cutoffs are smooth, and the program's warnings quote their upper ends, 10% higher.) Another method may prefer another site, spin or path than r²SCAN's. DD-PBE0 is PBE0 with 1/ε∞ of exact exchange, here 0.48. A full shell with a wide gap was tested for a magnetic state only in r²SCAN. There is no spin–orbit coupling, and no thermal or zero-point term. A cell's highest filled and lowest empty Kohn–Sham levels are given where they lie at the guest, shifted for its images, which can put them outside the gap.", "cells": "The film is modelled by 5 periodic cells, with no surface, which were chosen from 12 for a low energy and a wide gap. Each was built from chosen groups, with no dangling bond, by Wooten, Winer and Weaire's bond switching on our own rough springs, at a chosen 2.1 g/cm³, so its chemistry is assumed, and a deposited film has more defects. The learned potential PET-MAD-S 1.6 then relaxed each, with or without a brief anneal, and kept whichever of 50 or more local disturbances lowered it, and r²SCAN+rVV10 relaxed it to zero stress. This record uses 3 of them.", "check_against_measurements": "This film and charge haven't been checked. In the method's main check, which it missed, singly charged ions' barriers in SiO₂ and As₂Se₃ were about a quarter too low. Six looser comparisons were from 56% too low to 31% too high, and four disputed or doubtful measurements were missed by factors of 2 to 9.", "known_errors": "Cells' barriers scatter by a median 21% of their mean. A missed chain leaves a barrier too high, and a missed site too low. Searched twice as hard from another seed, 11 barriers under 2.8 eV moved by a mean of 7% (37% at worst). Higher ones are usually too high: 11 moved by a mean of 12% (39% at worst), mostly downwards. The RPA, at r²SCAN's structures, differed from 113 full shells' barriers by a mean of 4%, and VASP's r²SCAN from 14 barriers by 1%. In cells four times as large, 9 barriers at charge +1 moved by a mean of 1.4%, and 3 other saddles weren't found again. Real films have rarer and deeper traps, and other defects, than a few small cells do.", "film_alone": {"atoms_in_a_cell": {"Si": 36, "F": 8, "O": 68}, "density_g_per_cm3": 2.2, "r²SCAN_permittivity_at_Γ_as_a_median_of_three_cells": {"static": 3.58, "optical": 2.07}, "gap_at_Γ_eV": {"r²SCAN": 6.57, "r²SCAN+rVV10": 6.45, "PBEsol": 5.86, "HSE06": 7.68, "DD-PBE0": 10.86}}, "definitions": "A cell's barrier is the highest top on the lowest chain of hops found that takes the guest from its lowest site to a site at least 10 Å away, and counts from the lowest site. The search, in r²SCAN, pulled the guest from the low sites in many directions, ran elastic bands between some of them, converged the saddles that mattered, and relaxed to both sides of each. The other methods were run only at the first site and r²SCAN's one or two highest tops, so they can miss their own highest. It's that atom's own barrier, with no field and no other defect. The charge is the whole cell's, and the barrier has no correction for its images. The film's strain energy is that of its atoms as they stand, with the guest taken away, over the untouched film. Its lasting change compares the last site with the first, each emptied and relaxed. Two of the film's atoms count as bonded up to 0.33 Å over their covalent radii's sum, unless both are Si, Ge, B or P and they share two or more N, O or C neighbours. A bond is listed as broken or made only if their distance also changes by over 0.5 Å, and a metal's contacts with metals, Si or Ge aren't listed.", "this_charge's_mean_energy_over_the_stablest_at_mid-gap_eV": {"r²SCAN": 1.48, "HSE06": 1.8}, "mean_barrier_eV": {"r²SCAN": 0.37, "r²SCAN+rVV10": 0.38, "PBEsol": 0.29, "HSE06": 0.36, "DD-PBE0": 0.39}, "methods_spread_percent_of_r²SCAN's": 27, "methods_agree_on_the_cells'_order": true, "rates": {"about": "log₁₀ of the rate a second of such a move, from each method's mean barrier, with an assumed prefactor of 10¹³ a second, no field, and the film and the charge unchanged. An error of 0.2 eV is 1.5 powers of ten at 400 °C.", "100 °C": {"r²SCAN": 8.0, "r²SCAN+rVV10": 7.9, "PBEsol": 9.1, "HSE06": 8.1, "DD-PBE0": 7.7, "r²SCAN's_slowest_and_fastest_cells": [6.0, 11.4]}, "400 °C": {"r²SCAN": 10.2, "r²SCAN+rVV10": 10.2, "PBEsol": 10.8, "HSE06": 10.3, "DD-PBE0": 10.1, "r²SCAN's_slowest_and_fastest_cells": [9.1, 12.1]}}, "by_cell": {"cell 1": {"search": "145 pulls and 11 bands met 54 sites and 8 converged saddles, in 4,415 force calls, of which the last 3,612 gained little or nothing.", "barrier_eV": {"r²SCAN": 0.52, "r²SCAN+rVV10": 0.52, "PBEsol": 0.38, "HSE06": 0.56, "DD-PBE0": 0.62}, "r²SCAN": {"lowest_site": {"film's_bonds_changed": "none", "neighbours_Å": "O 2.16", "guest's_Bader_charge_e": 0.1, "cell's_moment_μB": 1.0, "guest's_Hirshfeld_moment_μB": 0.67, "highest_filled_level": {"over_the_film's_valence_edge_eV": 4.27, "share_on_the_guest": 0.69}, "lowest_empty_level": {"over_the_film's_valence_edge_eV": 5.58, "share_on_the_guest": 0.57}, "film's_strain_energy_eV": 0.06, "atoms_within_3.6_Å_of_the_guest_xyz": "O 2.04 -0.70 0.15; Si 2.30 -1.94 -0.91; Si 2.58 -0.65 1.70; O 1.36 -0.90 2.72; O 0.83 2.45 -1.99; O 1.27 -3.10 -0.48; O -0.38 3.10 1.43; O 2.44 2.45 0.05; F -2.80 1.52 -1.36; O 2.05 -1.44 -2.41; O -1.03 -2.85 -1.79; O -0.97 0.93 -3.29"}, "highest_top": {"distance_from_the_lowest_site_Å": 7.4, "film's_bonds_changed_since_then": "none", "neighbours_Å": "O 2.26, O 2.31", "guest's_Bader_charge_e": 0.18, "cell's_moment_μB": 1.0, "guest's_Hirshfeld_moment_μB": 0.49, "highest_filled_level": {"over_the_film's_valence_edge_eV": 4.57, "share_on_the_guest": 0.54}, "lowest_empty_level": {"over_the_film's_valence_edge_eV": 5.55, "share_on_the_guest": 0.47}, "film's_strain_energy_eV": 0.34, "atoms_within_3.6_Å_of_the_guest_xyz": "O 1.80 1.12 -0.77; O -1.88 -1.34 -0.15; Si -1.04 -2.29 0.92; Si 2.58 1.11 0.67; O 1.60 1.52 1.87; O 0.37 0.57 -2.86; O -0.73 -1.68 2.38; O 0.27 -3.06 0.34; Si 1.53 1.54 -2.33; O 3.18 -0.37 0.87; O -2.05 -0.43 -2.64; Si -2.50 -1.61 -1.64"}, "hops": [{"top_eV": 0.48, "neighbours_at_the_top_Å": "F 2.38", "next_site_eV": 0.25, "neighbours_there_Å": "none (the nearest is F at 2.54)", "guest_moves_Å": 5.4, "film's_largest_move_Å": 0.6}, {"top_eV": 0.52, "neighbours_at_the_top_Å": "O 2.26, O 2.31", "next_site_eV": 0.04, "neighbours_there_Å": "O 2.12", "guest_moves_Å": 6.1, "film's_largest_move_Å": 0.4, "lesser_sites_passed": 3}], "film's_bonds_changed_at_the_end": "none", "lasting_change_in_the_film_eV": 0.0}}, "cell 2": {"search": "139 pulls and 2 bands met 44 sites and 7 converged saddles, in 4,206 force calls, of which the last 3,612 gained little or nothing.", "barrier_eV": {"r²SCAN": 0.47, "r²SCAN+rVV10": 0.47, "PBEsol": 0.35, "HSE06": 0.47, "DD-PBE0": 0.49}, "r²SCAN": {"lowest_site": {"film's_bonds_changed": "none", "neighbours_Å": "O 2.19", "guest's_Bader_charge_e": 0.11, "cell's_moment_μB": 1.0, "guest's_Hirshfeld_moment_μB": 0.64, "highest_filled_level": {"over_the_film's_valence_edge_eV": 4.26, "share_on_the_guest": 0.67}, "lowest_empty_level": {"over_the_film's_valence_edge_eV": 5.52, "share_on_the_guest": 0.55}, "film's_strain_energy_eV": 0.07, "atoms_within_3.6_Å_of_the_guest_xyz": "O -1.56 -0.23 -1.52; O -1.47 -0.34 2.50; O -1.27 2.40 -1.43; Si -1.46 -1.69 -2.25; Si -2.13 1.20 -2.11; O 2.88 -1.48 -0.03; O 1.10 1.93 -2.45; O -1.38 -2.86 -1.14; O 1.00 -3.30 -0.20; Si 0.21 3.02 -1.69; O 1.02 -1.08 3.20; O 0.89 3.42 -0.29"}, "highest_top": {"distance_from_the_lowest_site_Å": 4.8, "film's_bonds_changed_since_then": "none", "neighbours_Å": "O 2.50, O 2.57", "guest's_Bader_charge_e": 0.15, "cell's_moment_μB": 1.0, "guest's_Hirshfeld_moment_μB": 0.57, "highest_filled_level": {"over_the_film's_valence_edge_eV": 4.52, "share_on_the_guest": 0.61}, "lowest_empty_level": {"over_the_film's_valence_edge_eV": 5.55, "share_on_the_guest": 0.52}, "film's_strain_energy_eV": 0.19, "atoms_within_3.6_Å_of_the_guest_xyz": "O -1.80 1.01 1.41; O 1.21 -1.54 -1.66; O -1.14 2.32 -0.73; F 2.58 -1.10 0.48; O -0.45 -0.79 2.70; Si 2.55 -0.87 -1.09; Si -2.39 1.82 0.15; Si -1.94 -0.29 2.34; O 2.70 0.68 -1.49; Si 0.32 -1.70 -3.01; O -2.76 -1.47 1.60; O -3.32 0.86 -0.77"}, "hops": [{"top_eV": 0.47, "neighbours_at_the_top_Å": "O 2.50, O 2.57", "next_site_eV": 0.07, "neighbours_there_Å": "O 2.21", "guest_moves_Å": 9.0, "film's_largest_move_Å": 0.2, "lesser_sites_passed": 4}, {"top_eV": 0.4, "neighbours_at_the_top_Å": "O 2.33", "next_site_eV": 0.03, "neighbours_there_Å": "O 2.41, O 2.44", "guest_moves_Å": 5.0, "film's_largest_move_Å": 0.2, "lesser_sites_passed": 2}], "film's_bonds_changed_at_the_end": "none", "lasting_change_in_the_film_eV": 0.0}}, "cell 3": {"search": "227 pulls and 6 bands met 48 sites and 5 converged saddles, in 4,132 force calls, of which the last 3,555 gained little or nothing.", "barrier_eV": {"r²SCAN": 0.12, "r²SCAN+rVV10": 0.13, "PBEsol": 0.13, "HSE06": 0.04, "DD-PBE0": 0.06}, "r²SCAN": {"lowest_site": {"film's_bonds_changed": "none", "neighbours_Å": "O 2.23", "guest's_Bader_charge_e": 0.12, "cell's_moment_μB": 1.0, "guest's_Hirshfeld_moment_μB": 0.61, "highest_filled_level": {"over_the_film's_valence_edge_eV": 4.29, "share_on_the_guest": 0.65}, "lowest_empty_level": {"over_the_film's_valence_edge_eV": 5.56, "share_on_the_guest": 0.54}, "film's_strain_energy_eV": 0.1, "atoms_within_3.6_Å_of_the_guest_xyz": "O 1.51 0.20 -1.63; O 1.36 2.43 -0.44; O 0.95 0.14 2.92; O 1.45 -2.40 -1.34; Si 2.29 1.61 -1.47; O -2.90 -1.21 -0.69; Si 1.96 -1.23 -2.31; O -2.98 0.13 1.55; O 0.11 -3.32 0.67; F -1.41 -1.56 -2.77; Si 1.59 -3.14 0.09; O -1.39 2.22 2.38; O 3.09 0.86 1.50; Si -3.20 -1.33 0.89"}, "highest_top": {"distance_from_the_lowest_site_Å": 9.5, "film's_bonds_changed_since_then": "none", "neighbours_Å": "O 2.56, O 2.57", "guest's_Bader_charge_e": 0.14, "cell's_moment_μB": 1.0, "guest's_Hirshfeld_moment_μB": 0.63, "highest_filled_level": {"over_the_film's_valence_edge_eV": 4.38, "share_on_the_guest": 0.66}, "lowest_empty_level": {"over_the_film's_valence_edge_eV": 5.48, "share_on_the_guest": 0.55}, "film's_strain_energy_eV": 0.03, "atoms_within_3.6_Å_of_the_guest_xyz": "O 0.71 2.05 1.35; O 0.92 -1.23 -2.06; O -2.92 -0.13 -0.99; O -1.28 0.82 2.78; O 3.11 -0.55 -0.59; Si -0.49 2.18 2.44; Si 2.49 -0.78 -2.06; O 0.82 -2.37 2.46; O -2.16 2.41 -1.44; O -1.56 -1.01 -3.05"}, "hops": [{"top_eV": 0.06, "neighbours_at_the_top_Å": "O 2.21", "next_site_eV": -0.03, "neighbours_there_Å": "O 2.17", "guest_moves_Å": 3.7, "film's_largest_move_Å": 0.2, "lesser_sites_passed": 1}, {"top_eV": 0.11, "neighbours_at_the_top_Å": "none (the nearest is O at 2.77)", "next_site_eV": 0.08, "neighbours_there_Å": "O 2.22", "guest_moves_Å": 7.0, "film's_largest_move_Å": 0.1, "lesser_sites_passed": 5}, {"top_eV": 0.12, "neighbours_at_the_top_Å": "O 2.56, O 2.57", "next_site_eV": 0.07, "neighbours_there_Å": "O 2.15", "guest_moves_Å": 2.2, "film's_largest_move_Å": 0.2}], "film's_bonds_changed_at_the_end": "none", "lasting_change_in_the_film_eV": 0.0}}}, "run_times": ["further relaxations at one charge, in r²SCAN at the searches' cutoff, in our DFT code, 3 runs (113 atoms): 104 to 122 s each on one H200.", "a stretch of the search for hops, in r²SCAN at the searches' cutoff, in our DFT code, 3 runs (113 atoms): 915 to 982 s each on one H200.", "single points in r²SCAN, with the search for lower states, in our DFT code, 6 runs (112 to 113 atoms): 112 to 560 s each on 8 vCPUs (AMD EPYC, Intel Xeon).", "single points in r²SCAN, then r²SCAN+rVV10, then PBEsol, with the search for lower states, in our DFT code, 9 runs (113 atoms): 180 to 252 s each on 8 vCPUs (AMD EPYC, Intel Xeon).", "single points in HSE06, then DD-PBE0, with the search for lower states, in our DFT code, 9 runs (113 atoms): 24 to 32 s each on one H200.", "relaxations of the film with the guest taken out, in r²SCAN at the searches' cutoff, in our DFT code, 3 runs (112 atoms): 124 to 142 s each on 4 vCPUs (AMD EPYC)."]}